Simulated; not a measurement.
{"step": "Rh(MeCp)(chd)* → Rh(cyclo[CH2CHCHCHCHCH])(MeCp)* + H*", "covered_by": "NH*, 14 in the cell, or 7.9 a nm²", "abbreviations": {"MeCp": "methylcyclopentadienyl, C6H7", "chd": "1,3-cyclohexadiene, C6H8"}, "face": "Rh(211)", "about": "Part of a network of reactions for the thermal atomic layer deposition of Rh on itself. The slab was cut from the crystal at rev-vdW-DF2's lattice (a = 3.811 Å), and is 8.4 Å thick, with its lowest 50% of atoms held. It has (111) terraces three atoms wide, between (100) steps. In rev-vdW-DF2's tests of this slab with Cl, CO and an adatom, a finer k-mesh than the energies' moved an energy of adsorption by up to 0.02 eV (1.3%), a wider cell (where the site was the same) by 0.006 eV (0.4%), and more held layers by 0.03 eV (1.7%), where the percentages are of those energies' mean size. The clean slab has no moment in rev-vdW-DF2, but r²SCAN+rVV10 has a magnetic state that is 2 meV an atom lower, which isn't used.", "method": "Plane-wave PAW DFT in our DFT code. rev-vdW-DF2 made the structures and vibrations, from starts that learned potentials proposed, and r²SCAN+rVV10, optB88-vdW and RPBE are single points on those structures. optB88-vdW is close kin to rev-vdW-DF2, so their agreement shows little. RPBE has no dispersion, so it binds large fragments too weakly, to the slab and to each other. A star marks what is adsorbed. Energies are electronic, with no zero-point energy unless they say so. PET-MAD ran with D3 dispersion. The slab is Rh120, with its lowest 60 atoms held, in a cell of 1.78 nm² by 27.5 Å, with a dipole correction. Its k-mesh is 2×2 shifted for structures and 2×2 shifted for energies, which are extrapolated from a Gaussian smearing of 0.2 eV. Each energy had a search for lower electronic states. rev-vdW-DF2's also tested for a magnet, and the other methods have spin only where it found one. In a bond or a structure the slab's atoms are marked (s) and the layer's (l), and z is from the slab's highest atom under the layer alone. Atoms count as bonded within 1.22 times the sum of their covalent radii plus 0.1 Å, and hollows of different stacking aren't told apart. Wavenumbers are with the slab held still, so by the reduced mass the stretch of a bond to one of its atoms is too low, by up to about half where that atom is much the lighter. The layer is held still too, so the stretch of a heavy atom's bond to one of its light atoms can be several times too low. The layer's copies are spectators, and whatever the equation names is added to them. Every structure has that same count, which stay whole on the slab but are arranged anew, and its energy is taken against the layer alone, as its own search arranged it, which needn't be the lowest way. What is added can squeeze the spectators into the rest of a small cell, which can cost more than on a wide face at this coverage. Only a metal atom that is added, bare or in a complex, may bond to spectators, and not if one of its ligands is their like. Any other bond to one counts as another species, and so as another step. Whether such a layer would form, or last at a process's temperature, isn't tested here. Each reactant and product is at its lowest found, in a cell of its own with the whole layer. But Rh(MeCp)(chd)* was sought by landing the free molecule, so a lower form may lie behind a barrier. A path may pass through such a form, and the values still count from the given one.", "the_layer_alone_in_rev-vdW-DF2": {"copies_by_their_bonds": {"N to 3 Rh": 10, "N to 4 Rh": 4}}, "search": "The learned potential PET-MAD began 18 scans and 40 guesses with the bonds half made, tried tops in 160 further arrangements of the spectators, and refined the lowest. DFT tried 2 of its lowest paths, and a lower one may exist. Moves between sites, of the spectators too, are taken to be faster than the step.", "known_errors": ["Against 15 barriers of small molecules on Ru, Rh, Ir and NiAl, derived from measurements (three are those of functionals that match molecular beams, one of them RPBE), the mean absolute error was 0.41 eV (46% of the mean size) in rev-vdW-DF2, 0.50 (55%) in r²SCAN+rVV10, 0.35 (39%) in optB88-vdW and 0.16 (18%) in RPBE. On average rev-vdW-DF2 put the 7 from the gas 0.56 eV (77%) too low, the 5 splittings on the surface 0.29 eV (31%) too low and the 3 recombinations 0.28 eV (22%) too high. In rev-vdW-DF2, 29 differences between them of over 0.2 eV (0.87 on average) were 58% off, and 86% had the right sign. So rev-vdW-DF2 missed our pass mark (0.2 eV and 25%, with differences under 50% off and 85% right in sign). RPBE met it. Trends between faces are barely tested. No measured case had a halogen, a precursor or a large ligand, or was on Mo or a silicide.", "In all 26 whole reactions that were checked against tabulated enthalpies (of metal halides, carbonyls and RuO₄), all four methods put the way from the gaseous precursor to the film too far uphill, by a mean 1.6 to 1.9 eV a molecule (47% to 57% of the mean size). Their spread doesn't show this error, and how it's shared among the steps is unknown.", "That check is of clean faces. Among spectators only two values were checked, water's binding among O on Ru and CO's barrier to burning among O on Rh (with 0.44 of a layer, against the measured 0.5), and the mean absolute error was 0.18 eV (20% of the mean size) in rev-vdW-DF2, 0.33 (37%) in r²SCAN+rVV10, 0.18 (21%) in optB88-vdW and 0.27 (30%) in RPBE. These are too few for a pass.", "A lower arrangement may exist. A fragment that is no step's reactant has seldom had such a start.", "Of 161 random states and tops on covered faces, a search twice as long from another seed found one lower by over 0.1 eV for 29 (18%), by 1.12 eV at most, and only a higher one for 25. It found one for 1 of the 2 that had none.", "In 14 random cases with no spin in the narrower cells, VASP's r²SCAN+rVV10 gave the saddles' heights over their two ends within 0.008 eV of this program's on average (1.0% of their mean size), and 0.04 eV at worst."], "outcome": "The top is a saddle that was converged on DFT's forces, with a negative curvature along its mode. DFT relaxations from its two sides gave the structures before and after it. Those could stop at 0.05 eV/Å, so either may be a shelf and no true minimum.", "top_above_the_reactants_eV": {"covered": {"rev-vdW-DF2": 1.95, "r²SCAN+rVV10": 1.65, "optB88-vdW": 2.1, "RPBE": 4.39, "range": "2.74 eV, 109% of their mean size (0.45 eV without RPBE)"}, "clean": {"rev-vdW-DF2": 0.25, "r²SCAN+rVV10": 0.36, "optB88-vdW": 0.22, "RPBE": -0.08}}, "top_above_the_free_molecule_eV": {"covered": {"rev-vdW-DF2": 0.95, "r²SCAN+rVV10": 0.41, "optB88-vdW": 0.88, "RPBE": 4.77, "range": "4.36 eV, 249% of their mean size (0.54 eV without RPBE)", "signs": "agree"}, "clean": {"rev-vdW-DF2": -3.06, "r²SCAN+rVV10": -3.59, "optB88-vdW": -3.01, "RPBE": -0.04}}, "rise_of_the_top_from_the_clean_face_eV": {"rev-vdW-DF2": 4.01, "r²SCAN+rVV10": 4.0, "optB88-vdW": 3.89, "RPBE": 4.82, "range": "0.93 eV, 22% of their mean size (0.12 eV without RPBE)", "signs": "agree"}, "entrance": {"about": "A rough estimate of what it costs to get through the layer. PET-MAD pressed the molecule through the layer onto the slab and lifted it off in several ways, and DFT relaxed only the highest point of the lowest one or two, with the height of its centre held and springs that keep its bonds from stretching far, which can raise it. A point whose layer then moved by over 0.8 Å is passed over, so the easiest way in may be lower. It lay 2.8 Å from the slab. That is no saddle, it includes any rearranging of the layer, and the factor has no entropy. The layer moved by up to 0.3 Å in that relaxation, so a point further in may lie higher.", "above_the_free_molecule_eV": {"rev-vdW-DF2": 0.16, "r²SCAN+rVV10": -0.07, "optB88-vdW": -0.12, "RPBE": 1.75, "range": "1.87 eV, 356% of their mean size (0.28 eV without RPBE)", "signs": "differ"}, "°C": [200, 300, 400], "log10_Boltzmann_factor": {"rev-vdW-DF2": [-1.7, -1.4, -1.2], "r²SCAN+rVV10": [0.0, 0.0, 0.0], "optB88-vdW": [0.0, 0.0, 0.0], "RPBE": [-18.6, -15.4, -13.1], "range": [18.6, 15.4, 13.1], "range_without_RPBE": [1.7, 1.4, 1.2]}}, "rates": {"about": "By transition-state theory, at kT/h over the highest in free energy of the top and the two sides, with no tunnelling, diffusion or count of equivalent paths. Where two fragments meet, a constant is per site, and is to be multiplied by both coverages. The adsorbate's atoms vibrate harmonically on a rigid slab, with imaginary modes and those under 50 cm⁻¹ raised to that, which understates the entropy of what is loosely bound. They leave out the layer's own vibrations and the entropy of its arrangements. The products apart have no energy here, so no rise to them is counted.", "°C": [200, 300, 400], "forward": {"rev-vdW-DF2_zero_point_change_to_the_top_eV": -0.27, "rev-vdW-DF2_prefactor_over_the_top_at_300_°C_per_s": "9.6e+09", "log10_rate_constant_per_s": {"rev-vdW-DF2": [-8.0, -4.8, -2.6], "r²SCAN+rVV10": [-4.7, -2.1, -0.3], "optB88-vdW": [-9.5, -6.1, -3.7], "RPBE": [-33.9, -26.2, -20.8], "range": [29.2, 24.1, 20.5], "range_without_RPBE": [4.8, 4.0, 3.4]}}, "from_the_gas": {"about": "Of an ideal gas that is trapped at every collision, and then either leaves or takes this step, on 15 sites a nm². It assumes a free way to where the path begins, which may be a ready hole in the layer, so the real chance may be orders of magnitude lower, as by the entrance's factor.", "collisions_per_site_and_s_at_10_Pa": [5000.0, 4500.0, 4200.0], "log10_chance_per_collision_if_the_way_in_is_free": {"rev-vdW-DF2": [-15.6, -14.1, -13.0], "r²SCAN+rVV10": [-9.8, -9.3, -8.9], "optB88-vdW": [-14.8, -13.5, -12.5], "RPBE": [-56.3, -47.7, -41.6], "range": [46.5, 38.4, 32.7], "range_without_RPBE": [5.8, 4.8, 4.1]}}}, "in_rev-vdW-DF2": {"apart": {"Rh(MeCp)(chd)*": "it lies clear of the slab"}, "along_the_path": {"before": {"eV_against_the_top_on_the_structures_mesh": -1.36, "parting_C21–H23_Å": 1.1, "bonded": "Rh to 5 Rh; C to 1 Rh (×6)"}, "top": {"eV_against_the_top_on_the_structures_mesh": 0.0, "parting_C21–H23_Å": 1.67, "bonded": "Rh to 5 Rh; C to 1 Rh (×5); H to 1 Rh"}, "after": {"eV_against_the_top_on_the_structures_mesh": -0.82, "parting_C21–H23_Å": 3.03, "bonded": "Rh to 5 Rh; C to 1 Rh (×5); H to 2 Rh"}}, "at_the_top": {"bonds_to_the_slab_Å": {"Rh1–Rh(s)": [2.56, 2.6, 2.64, 2.69, 2.7], "C6–Rh(s)": [2.05], "C7–Rh(s)": [2.15], "C11–Rh(s)": [2.11], "C13–Rh(s)": [2.28], "C17–Rh(s)": [2.25], "H23–Rh(s)": [1.72]}, "own_bonds_Å": {"C2–C6": 1.51, "C6–C7": 1.48, "Rh1–C9": 2.16, "C7–C9": 1.5, "C9–C11": 1.5, "C6–C13": 1.48, "C11–C13": 1.49, "Rh1–C15": 2.2, "C15–C17": 1.46, "C17–C19": 1.43, "C19–C21": 1.4, "C21–C24": 1.51, "Rh1–C27": 2.15, "C15–C27": 1.42, "C24–C27": 1.51}, "bader_charge_e": -0.42, "bader_charges_e": {"Rh1": 0.21, "C2": 0.02, "C6": -0.06, "C7": -0.08, "C9": -0.09, "C11": -0.09, "C13": -0.11, "C15": -0.08, "C17": -0.1, "C19": -0.03, "C21": -0.06, "C24": 0.06, "C27": -0.08}, "work_function_eV": {"the_layer_alone": 3.48, "with_it": 3.39}, "wavenumbers_cm-1": "828i 82 104 112 122 150 167 179 191 204 232 244 247 280 298 333 342 388 402 438 486 523 542 551 578 592 675 699 733 761 775 808 820 840 846 861 881 892 900 918 928 934 951 963 975 990 1002 1008 1024 1060 1068 1107 1108 1133 1160 1203 1216 1219 1261 1284 1294 1320 1332 1354 1393 1413 1413 1419 1428 1495 2824 2856 2868 2917 2921 2947 2972 2972 2981 2987 3014 3031 3051 3055", "to_the_nearest_spectators_Å": ["H16–H(l) 1.99", "H12–N(l) 2.43", "H23–N(l) 2.45"], "structure_Å": "Rh1 0.00 0.00 0.62; C2 -2.45 4.44 2.59; H3 -1.72 4.55 3.41; H4 -3.36 4.00 3.01; H5 -2.70 5.45 2.21; C6 -1.87 3.57 1.49; C7 -1.55 2.16 1.83; H8 -1.97 1.83 2.78; C9 -0.08 1.93 1.58; H10 0.50 1.74 2.50; C11 0.43 3.16 0.88; H12 1.30 3.59 1.40; C13 -0.73 4.08 0.71; H14 -0.55 5.16 0.81; C15 0.33 -1.82 1.80; H16 1.22 -2.29 1.37; C17 -0.87 -2.64 1.83; H18 -0.73 -3.74 1.76; C19 -1.99 -2.18 2.60; H20 -2.85 -2.85 2.69; C21 -2.00 -0.92 3.19; H22 -2.86 -0.65 3.81; H23 -2.28 -0.02 1.81; C24 -0.66 -0.36 3.62; H25 -0.39 -0.84 4.59; H26 -0.71 0.71 3.84; C27 0.43 -0.67 2.62; H28 1.44 -0.34 2.92; Rh(s) -0.40 1.29 -1.65; Rh(s) 0.19 -1.35 -1.71; Rh(s) 2.01 0.47 -0.95; Rh(s) -2.39 0.86 0.34; Rh(s) -1.86 -1.84 -0.02; Rh(s) -3.04 3.45 -0.19; Rh(s) 1.43 3.06 -0.97; Rh(s) -0.92 3.97 -1.56; H(l) 3.17 -2.02 1.62; N(l) 1.92 5.84 0.69; N(l) -4.32 0.48 0.53"}}, "notes": ["Rh(MeCp)(chd)* is bound differently on the clean face (Rh to 5 Rh; C to 1 Rh (×5)), so the two faces' values are of unlike states.", "On the clean face, the reactants are still whole on both sides of the saddle, so it only changes how they're bound.", "The two faces' tops are bound in unlike ways, so their difference includes a change of path.", "Where a top lies below the reactants or the products, the barrier is only the rise to the higher of those.", "In RPBE the reactant lies above the free molecule at this structure, so barriers and rates from that state mean little there."], "doubts": ["Some of these results are doubtful; see the notes after them."], "notes_on_the_results": {"doubts": ["Rh(MeCp)(chd)* on the clean face has a ring that lies on the slab, and holds its Rh by only one carbon, so it's well on the way to splitting."]}, "run_times": ["a search for a fragment's layers with the learned potential PET-MAD (200 atoms): 6,459 s on 16 vCPUs (Intel Xeon).", "anneals by molecular dynamics, and relaxations with a learned potential, and not DFT (148 atoms): 104 s on one shared H100.", "relaxations with a learned potential, and not DFT (148 atoms): 1 s on one shared H100.", "rev-vdW-DF2 relaxation of a slab in our DFT code, 4 runs (148 atoms): 178 to 219 s each on 16 vCPUs (AMD EPYC).", "rev-vdW-DF2 single point on a slab in our DFT code, with a search for lower electronic states, 4 runs (148 to 176 atoms): 104 to 732 s each on 16 vCPUs (AMD EPYC, Intel Xeon).", "a search for a fragment's poses with the learned potential PET-MAD (148 atoms): 2,821 s on 16 vCPUs (AMD EPYC).", "a search for a step's saddles with the learned potential PET-MAD, 2 runs (148 to 176 atoms): 4,439 to 4,878 s each on 16 vCPUs (AMD EPYC, Intel Xeon).", "a search for a fragment's poses among spectators with the learned potential PET-MAD (176 atoms): 2,763 s on 16 vCPUs (AMD EPYC).", "rev-vdW-DF2 search for a saddle and its ends in our DFT code, with the learned potential PET-MAD choosing the steps (176 atoms): 6,226 s on 16 vCPUs (Intel Xeon).", "r²SCAN+rVV10 single point on a slab in our DFT code, with a search for lower electronic states, 2 runs (148 to 176 atoms): 378 to 1,099 s each on 16 vCPUs (Intel Xeon).", "optB88-vdW single point on a slab in our DFT code, with a search for lower electronic states, 2 runs (148 to 176 atoms): 132 to 143 s each on 16 vCPUs (Intel Xeon).", "RPBE single point on a slab in our DFT code, with a search for lower electronic states, 2 runs (148 to 176 atoms): 92 to 94 s each on 16 vCPUs (AMD EPYC).", "rev-vdW-DF2 force constants of an adsorbate by finite differences in our DFT code, 5 runs (176 atoms): 2,095 to 4,749 s each on 16 vCPUs (AMD EPYC, Intel Xeon)."]}